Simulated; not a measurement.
{"formula": "Cu2SnTe3", "space_group": "Cc", "property": "relaxed structure and formation energy", "method": {"name": "r²SCAN+rVV10", "program": "dft", "known_error": "On compounds with a large volume per atom in our tests, it missed measured formation enthalpies by 0.06 eV per atom and volumes by 1.7% on average. Its competing phases and elements may have used one too. Put on one zero, their energies agreed within 0.13 meV per atom in nine of ten, but about one magnetic run in fifty ended in another state."}, "notes": ["A learned potential took the relaxation's first steps, and DFT finished it. No distortion of lower symmetry was looked for, except any that an order of spins or orbitals brings, so the crystal may be unstable against one.", "The values with spin–orbit coupling rest on a further run, with no atom moved. All the others leave it out.", "The hull is built from a list of measured and predicted phases of these elements, in the same method. Most of those were relaxed by a learned potential and then loosely by DFT, which in a few left the potential's cell as it was.", "In our tests the cohesive energies of 22 transition metals missed by 0.4 eV per atom on average, and a compound carries its elements' errors in proportion.", "A label such as Cu1 counts that element's sites, in the structure's order.", "The formation energy is relative to fcc Cu, grey Sn and trigonal Te.", "The relaxed crystal is itself among the listed phases, one from the Materials Project.", "r²SCAN+rVV10 puts Cu's and Ag's filled d levels too high, so such a compound's gap is typically 0.6 to 1.1 eV too narrow, and can close."], "caution": "Some of these results are doubtful; see the notes after them.", "structure": {"cell": {"a": 7.46, "b": 12.897, "c": 7.471, "beta": 109.52}, "sites": [["Cu", "4a", 0, 0.0826, 0], ["Cu", "4a", 0.0153, 0.2475, 0.5025], ["Sn", "4a", 0.0205, 0.4102, 0.0179], ["Te", "4a", 0.3659, 0.0961, 0.1131], ["Te", "4a", 0.3764, 0.2636, 0.6412], ["Te", "4a", 0.415, 0.4162, 0.1385]], "relaxed_in": "r²SCAN+rVV10", "before_relaxation": {"source": "a calculated one from the Materials Project", "space_group": "Cc", "cell": {"a": 7.553, "b": 13.061, "c": 7.564, "beta": 109.63}, "sites": [["Cu", "4a", 0, 0.0825, 0], ["Cu", "4a", 0.0132, 0.249, 0.5014], ["Sn", "4a", 0.0189, 0.4102, 0.0149], ["Te", "4a", 0.3643, 0.0957, 0.1123], ["Te", "4a", 0.3738, 0.2643, 0.6392], ["Te", "4a", 0.4151, 0.4153, 0.1361]]}}, "values": {"formation_energy_eV_per_atom": -0.149, "energy_above_hull_meV_per_atom": 19, "cohesive_energy_eV_per_atom": 3.36, "band_gap_eV": 0.0, "states_at_fermi_level_per_eV_per_atom": 0.05, "unenhanced_sommerfeld_coefficient_mJ_per_K2_per_mol_of_atoms": 0.13, "density_g_per_cm3": 6.16, "volume_Å3_per_atom": 28.23, "magnetic_order": "none", "formation_energy_with_spin_orbit_eV_per_atom": -0.144, "band_gap_with_spin_orbit_eV": 0.0, "states_at_fermi_level_with_spin_orbit_per_eV_per_atom": 0.07, "dimensions_of_bonding": 3, "is_polar": true, "nearest_neighbours_Å": {"Cu–Te": 2.55, "Sn–Te": 2.77}, "neighbours": {"Cu1": "4 Te (1 at 2.55, 2 at 2.56 and 1 at 2.58 Å) [CuTe₄ tetrahedron, angles 102 to 116°]", "Cu2": "4 Te (2 at 2.55, 1 at 2.56 and 1 at 2.57 Å) [CuTe₄ tetrahedron, angles 108 to 116°]", "Sn": "4 Te at 2.77 to 2.86 Å [SnTe₄ tetrahedron, angles 104 to 114°]", "Te1": "2 Cu at 2.57 and 2.58 Å (118° apart) and 2 Sn at 2.85 and 2.86 Å", "Te2": "3 Cu (2 at 2.55 and 1 at 2.56 Å) and 1 Sn at 2.77 Å", "Te3": "3 Cu (1 at 2.55 and 2 at 2.56 Å) and 1 Sn at 2.78 Å"}, "lowest_mixture_of_other_formulas": [{"formula": "Cu5Sn2Te7", "space_group": "C2", "share_of_atoms": 0.933, "formation_energy_eV_per_atom": -0.16, "structure_is_from": "the Materials Project"}, {"formula": "SnTe", "space_group": "Fm-3m", "share_of_atoms": 0.067, "formation_energy_eV_per_atom": -0.283, "structure_is_from": "the Materials Project"}], "energy_above_that_mixture_meV_per_atom": 19}, "measured": ["Measured on Cu2SnTe3 (cubic, F-43m): density 6.28 g/cm³ (calculated from X-ray cell).", "Measured on Cu2SnTe3 (phase not stated): density 6.31 g/cm³ (X-ray).", "Measured on Cu2SnTe3 (cubic, F-43m): density 6.29 g/cm³ (calculated from X-ray cell).", "Measured on Cu2SnTe3 (phase not stated): formation enthalpy -118.7 kJ/mol (298 K, EMF).", "Measured on Cu2SnTe3 (phase not stated): formation enthalpy -118.7 kJ/mol, or -0.205 eV/atom (298 K, EMF)."], "notes_on_the_results": {"notes": ["The states at the Fermi level are averaged over about 0.1 eV. Its bands overlap so little that this average may be what gives it most of them, so they and the Sommerfeld coefficient are only rough.", "Through its 4 Te, each Cu shares corners with 7 Cu (Cu–Te–Cu 112 to 118°) and 5 Sn. Through its 4 Te, Sn shares corners with 10 Cu and 2 Sn (Sn–Te–Sn 101°).", "Another structure of this formula, one from the Materials Project in space group Imm2, lies 1 meV per atom below the crystal, which counts as a tie, and has nearly the same volume.", "No lower state came from starting with parallel spins.", "It has no gap, as the valence and conduction bands overlap, by at least 0.16 eV.", "With spin–orbit coupling it has no gap, as the valence and conduction bands overlap by at least 0.19 eV. Without it there is none, as they overlap by at least 0.16 eV. The two overlaps come from different k-points, so a change in them needn't all be the coupling's."]}, "run_times": {"relaxation_and_ground_state": ["The learned potential PET-MAD, first guess at the structure, which DFT may not use (12 atoms): 11 s on 4 vCPUs (Intel Xeon).", "r²SCAN+rVV10 single point (12 atoms, 3×3×3 k-mesh, spin-polarised): 29 s on 4 vCPUs (AMD EPYC).", "r²SCAN+rVV10 single point, 4 runs (12 atoms): from 11 s (96 k-points, light settings) to 33 s (256 k-points) on 16 vCPUs (AMD EPYC), summing to 79 s.", "r²SCAN+rVV10 relaxation (12 atoms, 5×5×5 k-mesh, 5 steps): 36 s on 16 vCPUs (AMD EPYC).", "r²SCAN+rVV10 single point with band energies, 3 runs (12 atoms, 135 k-points): from 21 s (bands at 22 k-points) to 42 s (bands at 213 k-points) on 16 vCPUs (AMD EPYC), summing to 84 s.", "r²SCAN+rVV10 single point with density of states (12 atoms, 63 k-points, 504-point k-mesh for the density of states): 41 s on 16 vCPUs (AMD EPYC).", "r²SCAN+rVV10+SOC single point with density of states (12 atoms, 63 k-points, 504-point k-mesh for the density of states): 7.6 min on 16 vCPUs (AMD EPYC).", "r²SCAN+rVV10+SOC single point with band energies (12 atoms, 63 k-points, bands at 12 k-points): 51 s on 16 vCPUs (AMD EPYC).", "Together these used 3.4 vCPU-hours."]}}